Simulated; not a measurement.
{"formula": "BiCrGeO5", "space_group": "P-1", "property": "magnetic ordering temperature, exchange couplings and magnons", "method": {"name": "r²SCAN+U (U = 1 eV on Cr) fit to collinear orders' energies, with a classical Monte Carlo", "program": "The DFT code and UppASD 6.0.2", "known_error": "On oxides and fluorides with a U it was mostly too low, and came within a quarter of the measured ordering temperature for 7 of 9 in our first test but only 1 of 11 in a second, where it gave 0.1 to 2 times the measured one, and it was far too high for a ferromagnetic iodide."}, "notes": ["The couplings are from the energies of collinear orders, with the relaxed crystal held. 20 runs were made, in cells of up to 64 atoms. The k-meshes have 16 to 24 points.", "The magnons are from linear spin-wave theory without anisotropy.", "The Curie–Weiss temperature is much rougher than an ordering temperature, and can have the wrong sign where couplings compete.", "A coupling's neighbours are the number of such pairs that an atom of its first site has, on average.", "With the same couplings, quantum spins S would have mean-field and Curie–Weiss temperatures (S + 1)/S times as large as these classical ones.", "With a U the couplings and magnons may still be too strong. Classical spins order too low, which can hide that in the temperature.", "An element's sites are numbered as they come in the structure.", "The values leave out spin–orbit coupling.", "The remaining notes are on the crystal's structure and ground state.", "In our tests on oxides, the gap in r²SCAN with a U missed measured ones by 0.5 eV on average, and was about as often too wide as too narrow.", "With spin–orbit coupling a gap in r²SCAN+U is usually too narrow, so it needn't be nearer the real one than the gap without.", "r²SCAN+U can choose the wrong magnetic order, or give one to a crystal that really has none."], "caution": "The crystal's structure or ground state is in some doubt; see the notes after the results.", "structure": {"cell": {"a": 5.44, "b": 5.747, "c": 7.147, "alpha": 108.28, "beta": 99.91, "gamma": 106.9}, "sites": [["Bi", "2i", 0.3249, 0.6924, 0.2238], ["Cr", "1a", 0, 0, 0], ["Cr", "1b", 0, 0, 0.5], ["Ge", "2i", 0.3132, 0.6661, 0.7212], ["O", "2i", 0.0445, 0.8888, 0.2288], ["O", "2i", 0.0555, 0.6666, 0.8439], ["O", "2i", 0.2803, 0.3498, 0.5671], ["O", "2i", 0.2982, 0.8575, 0.5674], ["O", "2i", 0.3928, 0.2127, 0.0775]], "relaxed_in": "r²SCAN+U (U = 1 eV on Cr)", "starting_structure": "a calculated one from the Alexandria database"}, "values": {"neel_temperature_K": 19, "mean_field_temperature_K": 28, "curie_weiss_temperature_K": -10, "model_keeps_the_order": true, "magnon_bandwidth_meV": 5.7, "fastest_magnon_speed_km_per_s": 1.9, "slowest_magnon_speed_km_per_s": 1.1, "mean_spins_with_what_they_induce_μB": {"Cr1": 3.0, "Cr2": 3.0}, "chief_couplings": [{"pair": "Cr1–Cr2", "distance_Å": 3.57, "neighbours": 2, "spins": "opposed", "J_meV": -2.31}, {"pair": "Cr1–Cr2", "distance_Å": 5.74, "neighbours": 2, "spins": "parallel", "J_meV": 0.47}, {"pair": "Cr1–Cr2", "distance_Å": 5.97, "neighbours": 2, "spins": "opposed", "J_meV": 0.13}, {"pair": "Cr1–Cr2", "distance_Å": 6.14, "neighbours": 2, "spins": "parallel", "J_meV": 0.44}, {"pair": "Cr1–Cr1", "distance_Å": 5.44, "neighbours": 2, "spins": "parallel", "J_meV": 0.27}, {"pair": "Cr1–Cr1", "distance_Å": 6.67, "neighbours": 2, "spins": "opposed", "J_meV": -0.07}, {"pair": "Cr1–Cr1", "distance_Å": 7.15, "neighbours": 2, "spins": "parallel", "J_meV": 0.07}, {"pair": "Cr2–Cr2", "distance_Å": 5.44, "neighbours": 2, "spins": "parallel", "J_meV": 0.3}, {"pair": "Cr2–Cr2", "distance_Å": 5.75, "neighbours": 2, "spins": "opposed", "J_meV": -0.62}, {"pair": "Cr2–Cr2", "distance_Å": 6.67, "neighbours": 2, "spins": "opposed", "J_meV": 0.04}, {"pair": "Cr2–Cr2", "distance_Å": 7.15, "neighbours": 2, "spins": "parallel", "J_meV": -0.15}]}, "ground_state": {"method": "r²SCAN+U", "program": "dft", "energy_above_hull_meV_per_atom": 33, "magnetic_order": "antiferromagnetic"}, "notes_on_the_results": {"notes": ["They are fitted to E = −Σ J e·e over pairs of unit vectors, so a positive J favours parallel spins. There are 12 couplings, out to 7.1 Å, which take in those of longer bonds. Of the couplings, 1 is too small to tell from none, and taken as none. The fit has no separate term for one bond within that reach. The fit misses the energies by 0.03 meV per spin, where those energies span 6.7 meV per spin.", "All of one atom's couplings add up to: Cr1 +6.99, Cr2 +7.62 meV. In such a sum each counts as positive where it favours this order. In the model, parallel spins lie 5.0 meV per spin above this order, with the structure held.", "In the model this order is stable against every small turn, so no spiral, canting or other order lies lower.", "The remaining notes are on the crystal's structure and ground state.", "The crystal's relaxation began in space group C2/c with 16 atoms in the primitive cell, and didn't keep that symmetry.", "The ground state's band edges weren't searched for again with spin–orbit coupling, so its gap with that may be too wide."]}, "run_times": {"this_property": ["r²SCAN+U single point, 20 runs (spin-polarised): from 12 s (32 atoms, 24 k-points) to 47 s (64 atoms, 16 k-points) on 16 vCPUs (AMD EPYC), summing to 9.0 min.", "UppASD, classical Heisenberg Monte Carlo temperature scan with the model's ground state and spin waves (4 spins and 30 couplings per cell, supercells of some thousands of spins): 35 s on 16 vCPUs (Intel Xeon).", "Together these used 2.6 vCPU-hours."]}}